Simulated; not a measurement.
{"formula": "Mg6Ni5", "space_group": "Immm", "property": "orbital make-up of the electronic states", "method": {"name": "r²SCAN, with Löwdin's projections of the states", "program": "our DFT code", "known_error": "In our tests on 61 crystals, our DFT code and VASP agreed within 0.05 eV on a centre and 1 point on a share nine times in ten, but another choice of orbitals often changes a share by 10 to 60% of itself, and typically moves a centre by 0.1 eV, or by 0.3 for an early metal's d and 0.7 for a metal's p."}, "notes": ["Our DFT code projects the states on free atoms' orbitals, made orthogonal by Löwdin's method, and our own script averages over energy, so counts and shares are approximate.", "A shell's centre is the mean energy of the middle 80% of its filled states, over all its element's atoms, and its marks are the means around their 10% and 90% points. Its count includes its share of the bonds, so a formally empty shell has one too.", "Energies are from the Fermi level, and states are counted down to −12 eV. A shell may have gaps between its marks, so its centre is a mean and needn't be a level. Weight in a distant band can pull a mark far out, and the centre too.", "Densities of states are of both spins, and are converged to about 5%, except beside narrow peaks and in dips. Those at the Fermi level are averaged over about 0.1 eV, so beside a steep edge they take in its tail."], "caution": "Some of these results are doubtful; see the notes after them.", "structure": {"cell": {"a": 4.305, "b": 5.912, "c": 12.91}, "sites": [["Mg", "4g", 0, 0.2574, 0], ["Mg", "8l", 0, 0.2457, 0.3352], ["Ni", "2b", 0, 0.5, 0.5], ["Ni", "4i", 0, 0, 0.1626], ["Ni", "4j", 0.5, 0, 0.3255]], "relaxed_in": "r²SCAN", "starting_structure": "a calculated one from the Alexandria database"}, "values": {"filled_shells": {"Ni 3d": {"electrons_per_atom": 9.1, "centre_eV": -1.58, "lower_mark_eV": -2.5, "upper_mark_eV": -0.9}}, "states_at_the_fermi_level_per_eV_per_atom": 0.36, "mean_states_per_eV_per_atom_in_ranges_from_the_fermi_level": {"−1.5 to 0 eV": 1.62, "−0.3 to 0 eV": 0.39, "0 to 0.3 eV": 0.45, "0 to 1.5 eV": 0.38}, "shares_at_the_fermi_level_percent": {"Ni 3d": 47, "the rest": 53}, "states_at_the_fermi_level_per_eV_per_atom_of_its_element": {"Ni 3d": 0.37}}, "ground_state": {"method": "r²SCAN", "program": "our DFT code", "energy_above_hull_meV_per_atom": 89, "magnetic_order": "none"}, "notes_on_the_results": {"notes": ["Within 1.5 eV of the Fermi level the density of states, per eV and atom and averaged over about 0.1 eV, is highest (4.34) at −1.30 eV. It stays above half of that from −1.58 to −0.98 eV, which reaches beyond those 1.5 eV. Within 1.5 eV of the Fermi level it is lowest (0.29) at the upper end of that range.", "The rest of the states lies in shells that aren't named, such as most elements' outer s, or in no orbital, as between the atoms. At the Fermi level it is so large that the named shells are a poor description. Most metals' empty p shells aren't projected on, so their neighbours' counts and shares take in part of that weight."]}, "run_times": {"this_property": ["Our DFT code, r²SCAN single point with density of states (11 atoms, 9×9×9 k-mesh, 16×16×16 k-mesh for the density of states): 31 s on 16 vCPUs (AMD EPYC)."]}}